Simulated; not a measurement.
{"formula": "C9H18N2O3S", "space_group": "P-1", "property": "refractive index and optical absorption", "method": {"name": "r²SCAN+rVV10 by independent particles, moved to HSE06's gap, without excitons, local fields, phonons or spin–orbit coupling", "program": "dft", "known_error": "In our tests on three crystals of molecules or rare-gas atoms the refractive index was 6 to 9% too high, partly because their relaxed cells are denser than the measured ones."}, "notes": ["Local fields, which are strong in a molecule or a molecular ion, would lower the index most along its bonds, and can halve the birefringence, though they hardly changed a carbonate's.", "The onsets rest on HSE06's gap, which is too narrow in such crystals, and leave out excitons, which lower a real edge and so take back much of that error, or reverse it. In our two tests, that gap lay 0.3 and 0.4 eV above the measured edge of absorption.", "The remaining notes are on the crystal's structure and ground state.", "In a crystal of molecules, the gap in r²SCAN+rVV10 was typically 35 to 45% narrower than by G₀W₀ in our tests."], "caution": "The crystal's structure or ground state is in some doubt; see the notes after the results.", "structure": {"cell": {"a": 8.131, "b": 8.265, "c": 9.445, "alpha": 104.06, "beta": 97.82, "gamma": 110.44}, "sites": [["C", "2i", 0.0176, 0.1366, 0.1969], ["C", "2i", 0.0776, 0.2214, 0.3676], ["C", "2i", 0.142, 0.6062, 0.8507], ["C", "2i", 0.1833, 0.9238, 0.8682], ["C", "2i", 0.2804, 0.2807, 0.424], ["C", "2i", 0.1836, 0.3219, 0.838], ["C", "2i", 0.2821, 0.7584, 0.4303], ["C", "2i", 0.4084, 0.7803, 0.8307], ["C", "2i", 0.4106, 0.6147, 0.8257], ["H", "2i", -0.0411, 0.6615, 0.5984], ["H", "2i", -0.0029, 0.8774, 0.5807], ["H", "2i", 0.05, 0.017, 0.1657], ["H", "2i", 0.0036, 0.5575, 0.8618], ["H", "2i", 0.0969, 0.2317, 0.1445], ["H", "2i", 0.0424, 0.2742, 0.8433], ["H", "2i", 0.1349, 0.696, 0.4059], ["H", "2i", 0.2189, 0.9911, 0.9894], ["H", "2i", 0.3248, 0.3356, 0.5463], ["H", "2i", 0.2657, 0.0156, 0.8156], ["H", "2i", 0.3189, 0.1656, 0.3894], ["H", "2i", 0.267, 0.3177, 0.9363], ["H", "2i", 0.2007, 0.2391, 0.7368], ["H", "2i", 0.3321, 0.8997, 0.501], ["H", "2i", 0.354, 0.3853, 0.3774], ["H", "2i", 0.3399, 0.6827, 0.4861], ["H", "2i", 0.4861, 0.4386, 0.1852], ["H", "2i", 0.5092, 0.902, 0.8223], ["O", "2i", 0.2598, 0.8467, 0.1846], ["O", "2i", 0.2761, 0.5542, 0.1721], ["O", "2i", 0.4563, 0.1643, 0.7052], ["N", "2i", 0.2396, 0.771, 0.8456], ["N", "2i", 0.2427, 0.5089, 0.8369], ["S", "2i", 0.3464, 0.7489, 0.2571]], "relaxed_in": "r²SCAN+rVV10", "starting_structure": "a measured one from the Crystallography Open Database"}, "values": {"refractive_index_at_long_wavelengths": 1.6, "electronic_permittivity": 2.55, "refractive_index_at_589_nm": 1.61, "refractive_index_at_589_nm_by_polarisation": {"nearly perpendicular to the ab plane": 1.53, "at 30° from a": 1.64, "at 10° from b": 1.66}, "birefringence_at_long_wavelengths": 0.118, "birefringence_at_589_nm": 0.126, "abbe_number": 56, "onset_of_direct_absorption_at_1_per_μm_eV": 6.29, "onset_above_band_gap_eV": 0.41, "onset_of_direct_absorption_at_10_per_μm_eV": 6.36, "direct_absorption_at_589_nm_per_μm": 0, "efficiency_of_an_ideal_solar_cell_0.5_μm_thick_by_direct_absorption_percent": 0.0}, "ground_state": {"method": "r²SCAN+rVV10", "program": "dft", "energy_above_hull_meV_per_atom": 144, "magnetic_order": "none"}, "notes_on_the_results": {"notes": ["Every transition is moved up by 1.30 eV, which makes the least direct gap 5.90 eV, as in HSE06. The band gap in HSE06 is 5.88 eV, and without phonons nothing is absorbed between the two.", "The transition across r²SCAN+rVV10's least direct gap, at Γ, is forbidden or nearly so: its Kane energy 2|p|²/m is under 0.01 eV. The first transition at that point whose mean Kane energy is 1 eV or more lies 0.43 eV higher.", "Direct absorption that is under 1 per μm, but can still matter in a thick piece, begins at the least direct gap of 5.90 eV.", "Some polarisation reaches 1 per μm at 6.05 eV, and at 6.94 eV all of them do, a spread of 0.88 eV. The first polarisation lies at 33° from a and the last nearly perpendicular to the ab plane, 68° apart. In between, the strongest absorption falls back to 1.0 per μm, at 6.15 eV.", "Up to 13 eV, the mean ε₂, smoothed by 0.1 eV, has peaks of 1.3 at 6.7 eV, 1.4 at 7.0 eV, 1.9 at 7.6 eV and 0.91 at 8.4 eV.", "The remaining notes are on the crystal's structure and ground state.", "The crystal's relaxation moved far from the starting structure.", "Its volume ends 7% smaller and its cell's c ends 8% shorter than in the measured structure from which it began. The calculation leaves out thermal and zero-point expansion."]}, "run_times": {"this_property": ["HSE06 single point with band energies (66 atoms, 12 k-points, bands at 6 k-points): 26 s on 16 vCPUs (AMD EPYC).", "r²SCAN+rVV10 single point with independent-particle optics (66 atoms, 36 k-points, 234 bands, k·p interpolation between the k-points): 42 s on 16 vCPUs (AMD EPYC).", "r²SCAN+rVV10 single point with independent-particle optics (66 atoms, 36 k-points, 1 k-point for the optics, 101 empty bands): 30 s on 16 vCPUs (AMD EPYC).", "Together these used 26 vCPU-minutes."]}}